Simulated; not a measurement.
{"formula": "Ti2Ni3Rh3", "space_group": "Pmmm", "property": "magnetic ground state among collinear orders", "method": {"name": "r²SCAN", "program": "dft", "known_error": "On metals of V to Ni other than oxides and halides in our tests, it told rightly whether a magnet has a net moment or is an antiferromagnet in 82 of 96, made strong magnets' net moments 14% too large on average, and gave moments to 13 of 22 that have no magnetic order. Its competing phases and elements may have used any of our builds. Put on one zero, their energies agreed within 0.13 meV per atom in nine of ten, but about one magnetic run in fifty ended in another state."}, "notes": ["The moments are spins alone, and a site's is that within a sphere whose radius is about 0.4 of its atom's shortest bond.", "A label such as Ni1 counts that element's sites, in the structure's order.", "Moments that are too large can reverse the polarisation's sign, as they do in iron.", "In our tests r²SCAN made most magnetic metals' net moments too large, a few by over half. A weak moment can be several times too large, and even a large one may not be real."], "caution": "Some of these results are doubtful; see the notes after them.", "structure": {"cell": {"a": 3.736, "b": 3.808, "c": 7.198}, "sites": [["Ti", "2q", 0, 0, 0.2489], ["Ni", "1e", 0, 0.5, 0], ["Ni", "2t", 0.5, 0.5, 0.2444], ["Rh", "1b", 0.5, 0, 0], ["Rh", "1d", 0.5, 0, 0.5], ["Rh", "1g", 0, 0.5, 0.5]], "relaxed_in": "r²SCAN", "starting_structure": "a calculated one from the Alexandria database"}, "values": {"magnetic_order": "ferromagnetic", "kind_of_order_is_decided_in_this_method": true, "net_moment_μB_per_formula_unit": 1.82, "magnetisation_T": 0.21, "site_moments_μB": {"Ti": -0.18, "Ni1": 0.52, "Ni2": 0.58, "Rh1": 0.28, "Rh2": 0.27, "Rh3": 0.3}, "spin_polarisation_at_fermi_level_percent": -24, "list_of_orders": [{"order": "parallel spins", "energy_meV_per_magnetic_atom": 0}, {"order": "no moments", "energy_meV_per_magnetic_atom": 32}]}, "ground_state": {"method": "r²SCAN", "program": "dft", "energy_above_hull_meV_per_atom": 5}, "notes_on_the_results": {"notes": ["By their coarse meshes of k-points, the list's energies can be several meV off.", "The polarisation is averaged over about 0.1 eV, and is negative since it favours the minority spin.", "This is the lowest state found from 12 collinear starts. The list's distances and energies, per magnetic atom, are from rougher runs with fewer k-points, on the structure relaxed from parallel spins. With the two compared states relaxed and with the full k-points, the best other state lies 30 meV per magnetic atom higher. The atoms that count as magnetic here are all of the Ni and 1/3 of the Rh."]}}